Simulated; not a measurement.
{"formula": "AgTaS3", "space_group": "Cmcm", "property": "optical response and colour of a metal", "method": {"name": "r²SCAN", "program": "dft", "known_error": "In our tests on 21 metals, its reflectance near 633 nm missed the measured one by 4 percentage points in the median, but by 19 to 28 in copper, TiN and AuAl₂, and in an earlier test by 38 in VN."}, "notes": ["The spectrum is that of independent particles, without local fields or spin–orbit coupling. The free electrons' damping isn't calculated, but taken as 0.1 eV. The transitions between bands are smeared by 0.1 eV, and their lifetimes, which would smooth peaks and dips, are left out.", "A reflectance is a flat surface's at normal incidence, and the colour is that of its mirror reflection in daylight. They and ε are means over polarisations. The film is free-standing and has that mean ε, and the sunlight is AM1.5G. The sphere is far smaller than the wavelength, and a value for a range is a mean over photon energy.", "r²SCAN puts the filled d bands of Ag too high, so any transitions from them begin too low, in a true metal by some tenths of an eV.", "The remaining notes are on the crystal's structure and ground state.", "A real form can lie above another if it is made at high pressure or temperature. DFT can also misrank two forms, as r²SCAN puts rutile above anatase, and hcp Co above bcc.", "r²SCAN puts Cu's and Ag's filled d levels too high, so such a compound's gap is typically 0.6 to 1.1 eV too narrow, and can close."], "caution": "Some of these results are doubtful; see the notes after them.", "values": {"unscreened_plasma_energy_of_free_electrons_eV": null, "polarisation_of_plasmon_and_onset": "none, as they are those of the mean ε", "lowest_plasmon_eV": null, "interband_onset_eV": 0.34, "reflectance_percent": {"450 nm": 38, "550 nm": 36, "633 nm": 35, "650 nm": 35}, "permittivity_at_633_nm": {"ε1": 14, "ε2": 5.0}, "interband_ε2": {"0.5 eV": 2.4, "0.75 eV": 1.6, "1 eV": 2.8, "1.25 eV": 2.9, "1.5 eV": 3.2, "2 eV": 5.1, "3 eV": 9.6, "5 eV": 12}, "colour_CIELAB": {"L*": 66, "a*": 0, "b*": -2, "C*": 2}, "sunlight_absorbed_by_an_opaque_piece_percent": 65, "daylight_through_a_10_nm_film_percent": 45, "width_of_hyperbolic_range_eV": 0.0, "absorption_of_a_small_sphere_in_water_um2_per_um3": {"400 to 700 nm": 5.4, "700 to 1350 nm": 1.5}, "mean_interband_ε2_from_800_to_2500_nm": 2.5}, "structure": {"cell": {"a": 3.387, "b": 14.137, "c": 7.781}, "sites": [["Ag", "4a", 0, 0, 0], ["Ta", "4c", 0, 0.2627, 0.25], ["S", "4c", 0, 0.8962, 0.25], ["S", "8f", 0, 0.3266, 0.5707]], "relaxed_in": "r²SCAN", "starting_structure": "a calculated one from the Materials Project"}, "ground_state": {"method": "r²SCAN", "program": "dft", "energy_above_hull_meV_per_atom": 11, "magnetic_order": "none"}, "notes_on_the_results": {"notes": ["In this method it is a semimetal, whose few free carriers depend on how the Fermi level is smeared. Their plasma energy comes out about 0.2 eV (0.1 along a, 0.1 along b and 0.3 along c), which is too rough to count as a value, and the plasmon gets none either.", "Up to 8 eV, the mean ε₂ of the transitions between bands has a local peak of 14 at 3.6 eV. It first reaches 1 at 0.34 eV.", "At 633 nm, depending on the polarisation, it reflects 35% along a, 37% along b and 34% along c, a contrast of 4 points by the unrounded values.", "The absorption of a small sphere of it in water has no strong, clear peak between 0.5 and 5 eV, but rises to 33 μm² per μm³ by 5 eV. The sphere's plasmon needs ε₁ near −3.5 and a small ε₂.", "From 4.80 eV to 5.88 eV, ε₁ is negative for one polarisation and positive for another, and that is the widest of several such stretches. But to count as hyperbolic it has to be larger in size than ε₂ in both, and no such range is 0.05 eV wide. Within that stretch it comes nearest at 5.57 eV, where ε is 1.1 + 8.9i along a, 3.6 + 15i along b and −2.4 + 9.9i along c.", "The remaining notes are on the crystal's structure and ground state.", "The crystal's relaxation began in space group Cmc2_1 with 10 atoms in the primitive cell, and ended within 0.03 Å of the higher symmetry of space group Cmcm.", "The crystal lies 11 meV per atom above another structure of this formula, one from our own calculations in space group P-1."]}, "run_times": {"this_property": ["r²SCAN single point with independent-particle optics (10 atoms, 320 k-points, 65 empty bands): 45 min on 4 vCPUs (AMD EPYC)."]}}